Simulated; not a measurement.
{"formula": "YZr2Pd9", "space_group": "P4/mmm", "property": "orbital make-up of the electronic states", "method": {"name": "r²SCAN, with Löwdin's projections of the states", "program": "our DFT code", "known_error": "In our tests on 61 crystals, our DFT code and VASP agreed within 0.05 eV on a centre and 1 point on a share nine times in ten, but another choice of orbitals often changes a share by 10 to 60% of itself, and typically moves a centre by 0.1 eV, or by 0.3 for an early metal's d and 0.7 for a metal's p."}, "notes": ["Our DFT code projects the states on free atoms' orbitals, made orthogonal by Löwdin's method, and our own script averages over energy, so counts and shares are approximate.", "A shell's centre is the mean energy of the middle 80% of its filled states, over all its element's atoms, and its marks are the means around their 10% and 90% points. Its count includes its share of the bonds, so a formally empty shell has one too.", "Energies are from the Fermi level, and states are counted down to −12 eV, or −17 for Y 4d and Zr 4d. A shell may have gaps between its marks, so its centre is a mean and needn't be a level. Weight in a distant band can pull a mark far out, and the centre too.", "Densities of states are of both spins, and are converged to about 5%, except beside narrow peaks and in dips. Those at the Fermi level are averaged over about 0.1 eV, so beside a steep edge they take in its tail.", "The d shell of Y is wide enough to take in part of the neighbours' states, so its weight in the filled states and at the Fermi level can be too high."], "caution": "Some of these results are doubtful; see the notes after them.", "structure": {"cell": {"a": 4.023, "c": 12.113}, "sites": [["Y", "1a", 0, 0, 0], ["Zr", "2g", 0, 0, 0.3337], ["Pd", "1c", 0.5, 0.5, 0], ["Pd", "2e", 0, 0.5, 0.5], ["Pd", "2h", 0.5, 0.5, 0.3374], ["Pd", "4i", 0, 0.5, 0.1748]], "relaxed_in": "r²SCAN", "starting_structure": "a calculated one from the Alexandria database"}, "values": {"filled_shells": {"Y 4d": {"electrons_per_atom": 2.0, "centre_eV": -3.02, "lower_mark_eV": -4.9, "upper_mark_eV": -0.7}, "Zr 4d": {"electrons_per_atom": 2.8, "centre_eV": -3.29, "lower_mark_eV": -5.2, "upper_mark_eV": -0.8}, "Pd 4d": {"electrons_per_atom": 9.3, "centre_eV": -3.21, "lower_mark_eV": -4.9, "upper_mark_eV": -1.4}}, "states_at_the_fermi_level_per_eV_per_atom": 0.11, "mean_states_per_eV_per_atom_in_ranges_from_the_fermi_level": {"−1.5 to 0 eV": 0.67, "−0.3 to 0 eV": 0.15, "0 to 0.3 eV": 0.095, "0 to 1.5 eV": 0.44}, "shares_at_the_fermi_level_percent": {"Zr 4d": 28, "Pd 4d": 14, "Y 4d": 9, "the rest": 49}, "states_at_the_fermi_level_per_eV_per_atom_of_its_element": {"Y 4d": 0.11, "Zr 4d": 0.19, "Pd 4d": 0.021}}, "ground_state": {"method": "r²SCAN", "program": "our DFT code", "energy_above_hull_meV_per_atom": 0, "magnetic_order": "none"}, "notes_on_the_results": {"notes": ["Within 1.5 eV of the Fermi level the density of states, per eV and atom and averaged over about 0.1 eV, is highest (1.72) at +1.35 eV. Within 1.5 eV of the Fermi level it is lowest (0.043) at +0.85 eV.", "The rest of the states lies in shells that aren't named, such as most elements' outer s, or in no orbital, as between the atoms. At the Fermi level it is so large that the named shells are a poor description. Most metals' empty p shells aren't projected on, so their neighbours' counts and shares take in part of that weight."]}, "run_times": {"this_property": ["Our DFT code, r²SCAN single point with density of states (12 atoms, 243 k-points, 1,536-point k-mesh for the density of states): 38 s on 16 vCPUs (Intel Xeon)."]}}